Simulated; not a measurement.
{"reaction": "Si(NMe2)3(dmp) → Si(NMe2)3 + dmp", "what": "Loss of dmp from tris(dimethylamino)(3-dimethylaminopropyl)silane as a radical, in the gas", "ligands": {"NMe2": "dimethylamido", "dmp": "3-dimethylaminopropyl"}, "about": "Each species is calculated as one uncharged molecule in vacuum, in its lowest form found, whatever its form in a real solid, liquid or vapour. Molecules are chosen to fill series, and some have never been made.", "series": ["Loss of dmp from M(NMe2)3(dmp) as a radical, in the gas", "Loss of X from Si(NMe2)3X as a radical, in the gas", "Loss of dmp from Si(dmp)Z3 as a radical, in the gas"], "method": {"program": "The DFT code, in Gaussian basis sets, with all electrons and scalar relativity (X2C).", "structures": "Shapes, conformers and spins were searched with the learned potential OrbMol-v2. The lowest few of each spin were then relaxed in PBE0-D3(BJ), which also gave the harmonic vibrations. That used x2c-TZVPPall on C and H, and the energies' basis on other atoms.", "energies": "Single points on those structures, each with a search for lower electronic states, in x2c-TZVPPall (quadruple zeta from K on) with added diffuse functions, and with no counterpoise correction. Open shells are unrestricted, and so is a singlet where that lowers it. Each species has the spin that is lowest in ωB97M-V, which is the main method. ωB97M(2) is a double hybrid.", "CCSD(T)": "On restricted Hartree–Fock orbitals, in x2c-TZVPPall, plus MP2's change on going to x2c-QZVPPall with added diffuse functions. Hf to Hg instead have cc-pwCVTZ-PP and cc-pwCVQZ-PP, with core potentials. The valence is correlated, with any shells just under it, and the rest is frozen. It isn't extrapolated to a complete basis.", "thermal_terms": "An ideal gas at 1 bar, of rigid rotors with PBE0-D3(BJ)'s unscaled harmonic vibrations. The entropy of modes under about 100 cm⁻¹ is damped by Grimme's formula. Only one conformer counts, so entropies and free energies of floppy molecules are rough. All the methods share these terms, and the spin–orbit shift.", "charges_and_bond_orders": "Intrinsic charges and spin populations come from the DFT code's own form of intrinsic atomic orbitals, and bond orders are Wiberg–Mayer indices in similar orbitals.", "spin_orbit_coupling": "Only degenerate radicals' first-order lowering is counted, from their PBE0 orbitals, or for a free atom from the DFT code's built-in PBE atom."}, "check_against_measurements": "This reaction counts as unchecked, as the check had too few cases like it. On 36 measured main-group bond enthalpies (nearly all to H, halogens or alkyls, and none of them to Ga or In), ωB97M-V is off by a mean of 10 kJ/mol (3.1%), and passes the marks that were set beforehand.", "check_of_the_search": "Of 139 random reactions that were searched again, with 2.5 times the effort and other random starts, 0 of 263 species and 2 of 32 saddles came out over 4 kJ/mol lower. The largest fall in a barrier was 41 kJ/mol (13%). The reaction enthalpies moved by a mean of 0.1 kJ/mol (0.04%). That leaves out 1 whose repeat hadn't ended.", "products_less_reactants": {"enthalpy_at_298_K_kJ_per_mol": {"ωB97M-V": 385.1, "PBE0-D3(BJ)": 356.0, "r²SCAN-D4": 335.7, "ωB97M(2)": 381.7, "CCSD(T)": 375.8}, "agreement": "The 5 values agree on its sign. They span 49 kJ/mol, or 13% of ωB97M-V's.", "its_parts_kJ_per_mol": {"ωB97M-V electronic energy": 400.5, "spin–orbit shift": 0.0, "PBE0-D3(BJ) zero-point energy": -19.2, "heating to 298 K": 3.8}, "PBE0-D3(BJ)_entropy_at_298_K_J_per_mol_K": 230, "ωB97M-V_Gibbs_energy_at_1_bar_kJ_per_mol": {"298 K": 317, "500 K": 268, "700 K": 219}, "D3(BJ)_dispersion's_part_of_PBE0's_value_kJ_per_mol": 26.2}, "the_broken_bond_in_PBE0-D3(BJ)": {"ligand": "dmp", "binds": "by 1 of its 2 possible donor atoms", "distances_Å": {"Si–C": 1.872, "Si–N": 4.727}, "sum_of_those_bonds'_orders": 0.83, "relaxed_force_constant_N_per_m": 281, "ligand's_intrinsic_charge_e": -0.3, "ligand's_Bader_charge_e": -0.71, "electronic_energy_to_part_the_unrelaxed_fragments_kJ_per_mol": 421, "their_relaxation_afterwards_kJ_per_mol": {"the rest": -8, "the ligand": -41}}, "ceilings_on_the_rate": {"method": "A rough ceiling, as no path was searched: the equilibrium constant, times the rate at which the two products would rejoin if every collision of hard spheres 5 Å across did so, and at most kT/h. A barrier to rejoining, a change of spin or the need to line up makes the real rate lower, perhaps by powers of ten. It's the forward rate alone, in the high-pressure limit, so a small molecule at a reactor's pressure can be far slower, and a surface far faster. The rates aren't checked against measurements, and an error of 10 kJ/mol changes one 8-fold at 300 °C. The methods share their entropies, whose error can be tenfold too, and isn't in the spread.", "200 °C": {"log10_of_the_rate_per_s": {"ωB97M-V": -20.6, "PBE0-D3(BJ)": -17.4, "r²SCAN-D4": -15.1, "ωB97M(2)": -20.2, "CCSD(T)": -19.6}, "spread_across_methods_in_powers_of_ten": 5.4, "in_ωB97M-V": {"set_by": "the products' parting", "ΔH_kJ_per_mol": 385, "log10_of_the_prefactor_of_exp(−ΔH/RT)_per_s": 21.9}}, "300 °C": {"log10_of_the_rate_per_s": {"ωB97M-V": -13.1, "PBE0-D3(BJ)": -10.5, "r²SCAN-D4": -8.6, "ωB97M(2)": -12.8, "CCSD(T)": -12.3}, "spread_across_methods_in_powers_of_ten": 4.5, "in_ωB97M-V": {"set_by": "the products' parting", "ΔH_kJ_per_mol": 385, "log10_of_the_prefactor_of_exp(−ΔH/RT)_per_s": 21.9}}, "400 °C": {"log10_of_the_rate_per_s": {"ωB97M-V": -7.9, "PBE0-D3(BJ)": -5.6, "r²SCAN-D4": -4.1, "ωB97M(2)": -7.6, "CCSD(T)": -7.2}, "spread_across_methods_in_powers_of_ten": 3.8, "in_ωB97M-V": {"set_by": "the products' parting", "ΔH_kJ_per_mol": 384, "log10_of_the_prefactor_of_exp(−ΔH/RT)_per_s": 21.9}}}, "species": [{"species": "Si(NMe2)3(dmp)", "name": "tris(dimethylamino)(3-dimethylaminopropyl)silane", "formula": "C11H30N4Si", "spin": "singlet", "starts_relaxed": {"by the learned potential": 40, "by DFT, until clearly higher": 3}, "in_PBE0-D3(BJ)": {"bonds_to_the_centre": [{"ligand": "NMe2", "count": 3, "distances_Å": {"Si–N": 1.729}, "bond_order": 0.81, "relaxed_force_constant_N_per_m": 385, "ligand's_intrinsic_charge_e": -0.37}, {"ligand": "dmp", "count": 1, "binds": "by 1 of its 2 possible donor atoms", "distances_Å": {"Si–C": 1.872, "Si–N": 4.727}, "sum_of_those_bonds'_orders": 0.83, "relaxed_force_constant_N_per_m": 281, "ligand's_intrinsic_charge_e": -0.3}], "angles_degrees": {"C–Si–N": [108, 114], "N–Si–N": [105, 117]}, "centre's_charge_e": {"intrinsic": 1.41, "Bader": 3.07}, "dipole_moment_D": 0.46, "highest_filled_level_eV": -5.68, "orbital_gap_eV": 5.43, "zero_point_energy_kJ_per_mol": 1095.9, "entropy_at_298_K_J_per_mol_K": 649, "strongest_harmonic_infrared_bands_[cm⁻¹,km/mol]": [[1021, 406], [1325, 206], [2935, 220], [2973, 559], [3008, 338]], "atoms_Å": "Si 0.000 0.000 0.000; C 1.234 2.203 1.173; N 0.149 1.679 0.385; C -0.476 2.694 -0.426; H 1.698 1.421 1.774; H 0.878 2.984 1.859; H 2.021 2.655 0.551; H 0.236 3.166 -1.120; H -1.287 2.267 -1.015; H -0.898 3.492 0.199; C -2.704 0.427 0.506; N -1.687 -0.236 -0.271; C -2.200 -1.366 -1.002; H -2.273 1.246 1.080; H -3.492 0.837 -0.140; H -3.192 -0.261 1.212; H -1.399 -1.854 -1.556; H -2.973 -1.056 -1.718; H -2.658 -2.111 -0.336; C 2.070 -1.174 -1.469; N 0.773 -0.550 -1.442; C 0.385 -0.022 -2.726; H 2.328 -1.580 -0.492; H 2.866 -0.472 -1.761; H 2.089 -2.002 -2.189; H 1.081 0.749 -3.087; H -0.610 0.421 -2.672; H 0.356 -0.816 -3.485; C 0.698 -0.979 1.435; C -0.085 -0.774 2.729; C 0.573 -1.433 3.930; N 1.875 -0.880 4.249; C 1.780 0.431 4.845; C 2.633 -1.769 5.097; H 0.664 -2.039 1.156; H 1.753 -0.755 1.617; H -0.228 0.294 2.923; H -1.092 -1.186 2.623; H 0.712 -2.496 3.708; H -0.102 -1.378 4.805; H 2.781 0.829 5.021; H 1.260 1.121 4.182; H 1.243 0.416 5.811; H 2.153 -1.937 6.078; H 3.626 -1.353 5.277; H 2.753 -2.737 4.608"}}, {"species": "Si(NMe2)3", "name": "tris(dimethylamido)silicon", "formula": "C6H18N3Si", "spin": "doublet", "⟨S²⟩_in_ωB97M-V": 0.752, "starts_relaxed": {"by the learned potential": 32, "by DFT, until clearly higher": 1}, "in_PBE0-D3(BJ)": {"bonds_to_the_centre": [{"ligand": "NMe2", "count": 3, "distances_Å": {"Si–N": 1.728}, "bond_order": 0.89, "relaxed_force_constant_N_per_m": 370, "ligand's_intrinsic_charge_e": -0.33}], "angles_degrees": {"N–Si–N": [108, 110]}, "centre's_charge_e": {"intrinsic": 1.02, "Bader": 2.32}, "centre's_intrinsic_spin_population": 0.68, "dipole_moment_D": 0.96, "highest_filled_level_eV": -4.45, "orbital_gap_eV": 3.3, "zero_point_energy_kJ_per_mol": 650.1, "entropy_at_298_K_J_per_mol_K": 510, "strongest_harmonic_infrared_bands_[cm⁻¹,km/mol]": [[1016, 439], [1243, 182], [1325, 171], [2982, 630], [3016, 274]], "atoms_Å": "Si 0.000 0.000 0.000; C -2.294 -1.256 -1.024; N -1.234 -1.208 -0.052; C -1.082 -2.426 0.703; H -3.261 -1.434 -0.537; H -2.355 -0.309 -1.560; H -2.146 -2.060 -1.758; H -0.238 -2.343 1.391; H -0.901 -3.293 0.054; H -1.980 -2.638 1.297; C 0.064 0.941 -2.590; N -0.280 1.191 -1.214; C -0.769 2.521 -0.964; H -0.813 1.019 -3.247; H 0.477 -0.064 -2.700; H 0.816 1.653 -2.955; H -0.973 2.652 0.098; H -1.700 2.715 -1.516; H -0.042 3.284 -1.272; C 1.098 1.516 2.009; N -0.021 0.727 1.562; C -1.047 0.552 2.556; H 1.855 1.578 1.225; H 1.572 1.080 2.899; H 0.791 2.539 2.265; H -0.662 0.051 3.454; H -1.862 -0.047 2.151; H -1.459 1.520 2.874"}}, {"species": "dmp", "name": "3-dimethylaminopropyl radical", "formula": "C5H12N", "smiles": "[CH2]CCN(C)C", "spin": "doublet", "⟨S²⟩_in_ωB97M-V": 0.753}], "run_times": ["search over shapes, conformers and spins, with the learned potential OrbMol-v2, 3 runs (18 to 46 atoms): 28 to 517 s each on 4 vCPUs (AMD EPYC).", "PBE0-D3(BJ) relaxations and vibrations, in the DFT code, 2 runs (28 to 46 atoms): 95 to 769 s each on 16 vCPUs (AMD EPYC).", "single points in four functionals, with PBE0's charges and bond orders, in the DFT code, 2 runs (28 to 46 atoms): 55 to 375 s each on 16 vCPUs (AMD EPYC).", "PBE0-D3(BJ) relaxations and vibrations, in the DFT code (18 atoms): 72 s on 8 vCPUs (AMD EPYC).", "single points in four functionals, with PBE0's charges and bond orders, in the DFT code (18 atoms): 45 s on 8 vCPUs (AMD EPYC).", "CCSD(T) in a triple-zeta basis, and MP2 in a quadruple-zeta one, in the DFT code, 2 runs (28 to 46 atoms): 60 to 179 s each on one H200.", "CCSD(T) in a triple-zeta basis, and MP2 in a quadruple-zeta one, in the DFT code (18 atoms): 506 s on 16 vCPUs (AMD EPYC).", "PBE0-D3(BJ) single points of the two unrelaxed fragments, in the DFT code (28 atoms): 13 s on 16 vCPUs (AMD EPYC)."]}